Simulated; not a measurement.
{"formula": "K5NaF6", "space_group": "C2/m", "property": "band gap", "method": {"name": "HSE06, without phonons or spin–orbit coupling, but for the values that name the coupling", "program": "dft"}, "structure": {"cell": {"a": 6.388, "b": 11.061, "c": 6.37, "beta": 109.56}, "sites": [["K", "2a", 0, 0, 0], ["K", "4g", 0, 0.3328, 0], ["K", "4h", 0, 0.1667, 0.5], ["Na", "2d", 0, 0.5, 0.5], ["F", "4i", 0.2679, 0, 0.7359], ["F", "8j", 0.2364, 0.3435, 0.7394]], "relaxed_in": "r²SCAN", "starting_structure": "a calculated one from the Alexandria database"}, "values": {"band_gap_eV": 8.22, "gap_type": "direct", "valence_top_at": "Γ", "conduction_bottom_at": "Γ", "least_direct_gap_eV": 8.22, "band_gap_with_spin_orbit_eV": 8.2}, "ground_state": {"method": "r²SCAN", "program": "dft", "energy_above_hull_meV_per_atom": 24, "band_gap_eV": 6.88, "magnetic_order": "none"}, "notes_on_the_results": {"notes": ["The gap with spin–orbit coupling is HSE06's, less the 0.02 eV that the coupling takes from the gap in r²SCAN on this structure."], "on_the_method": {"known_error": "In our tests on 19 halides to which it gave over 6 eV, HSE06 was 2 eV narrower than the measured gap on average."}}, "run_times": {"this_property": ["HSE06 single point with band energies (12 atoms, 3×3×3 k-mesh, bands at 5 k-points): 13 s on 16 vCPUs (Intel Xeon).", "r²SCAN+SOC single point with band energies (12 atoms, 36 k-points, with a search for the band edges over many further k-points): 6 s on 16 vCPUs (AMD EPYC).", "Together these used 5.1 vCPU-minutes.", "Of these, the runs added for a study of the band edges with spin–orbit coupling (methods run: r²SCAN+SOC) used 96 vCPU-seconds.", "A calculation may also rest on runs that weren't added for it."]}}